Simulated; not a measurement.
{"formula": "Pt3AgB", "space_group": "R-3m", "property": "electric field gradients and quadrupole couplings", "method": {"name": "r²SCAN", "program": "dft", "known_error": "These runs use's own PAW data, which differ from the ground state's."}, "notes": ["The gradients are for atoms at rest. Vzz is the tensor's principal value of largest size. A coupling is the size of eQVzz/h, for the isotope's tabulated quadrupole moment Q (Stone, IAEA, INDC(NDS)-0833, 2021).", "Spin–orbit coupling is left out, which can move the gradients at and beside Pt. In our tests it moved some heavy elements' by next to nothing, and Bi's in Bi₂Se₃ by over half.", "We haven't compared a gradient at Pt with measurement, so the known error doesn't cover it."], "caution": "Some of these results are doubtful; see the notes after them.", "values": {"sites": {"Pt": {"Vzz_1e21_V_per_m2": -8.26, "asymmetry": 0.04, "Vzz_axis": "at 24° to its shortest bond (to B)"}, "Ag": {"Vzz_1e21_V_per_m2": 7.25, "asymmetry": 0.0}, "B": {"Vzz_1e21_V_per_m2": -0.38, "asymmetry": 0.0, "isotope": "11B", "quadrupole_coupling_size_MHz": 0.371, "highest_NQR_line_MHz": 0.185}}}, "structure": {"cell": {"a": 5.66, "c": 15.687}, "sites": [["Pt", "18h", 0.165, 0.835, 0.4231], ["Ag", "6c", 0, 0, 0.0896], ["B", "6c", 0, 0, 0.3319]], "relaxed_in": "r²SCAN", "starting_structure": "a calculated one from the Alexandria database"}, "ground_state": {"method": "r²SCAN", "program": "dft", "energy_above_hull_meV_per_atom": 18, "magnetic_order": "none"}, "notes_on_the_results": {"notes": ["Among the atoms of Pt, Vzz lies along 3 different directions.", "By Löwdin's projections in the DFT code, Pt's d orbitals hold 8.97 electrons, and dxy + dx²−y² − (dxz + dyz)/2 − dz² is +0.16, with z along the axis of Vzz. These counts move charge from anions to cations, so they compare only between sites with like neighbours, and to about 0.03 electron. A positive imbalance makes Vzz more positive, but uneven p orbitals, which aren't counted, often outweigh it.", "The gradient at Pt is what is left of large parts that cancel.", "At Ag and B, a coarser mesh of k-points may change the gradient by up to a quarter, or by 0.04 × 10²¹ V/m² where it is small.", "The remaining notes are on the crystal's structure and ground state.", "The crystal lies 18 meV per atom above another structure of this formula, one from OQMD in space group C2/m."]}, "run_times": {"this_property": ["r²SCAN single point with electric field gradients (10 atoms, 15×15×15 k-mesh): 1.7 min on 4 vCPUs (Intel Xeon).", "r²SCAN single point with electric field gradients on a coarser k-mesh as a check (10 atoms, 11×11×11 k-mesh): 35 s on 4 vCPUs (Intel Xeon).", "r²SCAN single point (10 atoms, 9×9×9 k-mesh): 44 s on 4 vCPUs (Intel Xeon).", "Together these used 12 vCPU-minutes."]}}